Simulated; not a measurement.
{"formula": "AgAuF3", "space_group": "P2_1/c", "property": "spin–orbit splittings at the band edges", "method": {"name": "r²SCAN with spin–orbit coupling", "program": "dft", "known_error": "In our tests on 11 semiconductors with no atom heavier than tellurium, r²SCAN's split-off energies were typically 5% under the measured ones (in Carrier and Wei, arXiv:cond-mat/0403409), while its gaps are usually too narrow, and its spin splittings have had only one test against measurement (Sakano et al., arXiv:1205.3005)."}, "notes": ["The bands, and so the gap, were made self-consistent with spin–orbit coupling, with no atom moved.", "The crystal has an inversion, which with time reversal keeps every level twofold, so no band's spins are split.", "Coordinates of k are in the reciprocal axes of the conventional cell.", "The remaining notes are on the crystal's structure and ground state.", "r²SCAN puts Cu's and Ag's filled d levels too high, so such a compound's gap is typically 1 to 2 eV too narrow, and can close."], "structure": {"cell": {"a": 6.719, "b": 3.324, "c": 13.888, "beta": 107.95}, "sites": [["Ag", "4e", 0.1261, 0.1409, 0.1464], ["Au", "4e", 0.3853, 0.1817, 0.4218], ["F", "4e", 0.1481, 0.2363, 0.4757], ["F", "4e", 0.1873, 0.0044, 0.7984], ["F", "4e", 0.3944, 0.6389, 0.1427]], "relaxed_in": "r²SCAN", "starting_structure": "a calculated one from the Alexandria database"}, "values": {"r²SCAN_gap_without_the_coupling_eV": 1.02, "r²SCAN_gap_with_the_coupling_eV": 0.97, "valence_top_at": "near k = (0.5, 0.36, 0)", "conduction_bottom_at": "zone-boundary point k = (0.5, 0, 0)", "valence_spin_splitting_meV": 0, "valence_spin_splitting_coefficient_α_eV_Å": 0, "conduction_spin_splitting_meV": 0, "conduction_spin_splitting_coefficient_α_eV_Å": 0}, "ground_state": {"method": "r²SCAN", "program": "dft", "energy_above_hull_meV_per_atom": 39, "magnetic_order": "none"}, "notes_on_the_results": {"notes": ["Without the coupling, neither edge is a threefold level that lies clear of the other bands, so no split-off energy is given."]}, "run_times": {"this_property": ["r²SCAN+SOC single point with band energies (20 atoms, 36 k-points, with a search for the band edges over many further k-points): 19 s on 16 vCPUs (AMD EPYC)."]}}